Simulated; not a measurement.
{"formula": "Ba2ZnSbP", "space_group": "P2_1/m", "property": "Seebeck coefficient against doping and temperature", "of": {"carriers": "electrons"}, "method": {"name": "Boltzmann equation at a constant relaxation time, on r²SCAN's bands with spin–orbit coupling and without rVV10", "program": "The DFT code and BoltzTraP2 26.3.1", "known_error": "In our tests on 18 doped crystals with gaps under 1 eV in r²SCAN, it missed 76 measured coefficients by 24 μV/K in the median, and nine in ten by under 100. Our checks add no k-points between the lines that a note describes, so a value can occasionally be off by several times what they show, above all where many bands cross near an edge, as in a supercell."}, "notes": ["The undoped values hang on the gap, and the coefficient above all on the assumption that electrons and holes have the same relaxation time. At 300 K they hold only for a perfect crystal, since a real one's defects can outnumber so few carriers.", "Each mass is that of one parabolic band with as many electrons and the same conductivity or Seebeck coefficient. Those are of the electrons alone, and count the undoped crystal's own among them.", "The values without an axis are for grains of all orientations side by side. In so low a symmetry the axes are the conductivity's principal ones, which are found anew at each doping and temperature.", "While one sign of carrier conducts, the coefficient depends on how the relaxation time changes with energy, and not on its length. The second set of values has scattering in proportion to the density of states, which in doped crystals missed measurements by more, nearly always falling short, and sometimes had the wrong sign.", "The highest power factor is sought among the dopings of 10¹⁷ to 10²¹ per cm³ that give the coefficient the carriers' own sign, and leave the Fermi level within 0.5 eV of the gap.", "Doping only moves the Fermi level in the static crystal's bands, which is crude at 10²¹ per cm³. Phonon drag and polarons are left out, and whether the crystal can be so doped or so heated isn't calculated.", "The remaining notes are on the crystal's structure and ground state.", "Without spin–orbit coupling, a narrow gap in r²SCAN+rVV10 of a compound of Sb, Te, Hg or Tl can be too wide as well as too narrow."], "caution": "Some of these results are doubtful; see the notes after them.", "values": {"net_doping_per_cm3": [1e+18, 1e+19, 1e+20, 1e+21], "seebeck_coefficient_microvolt_per_K": {"300 K": [-574, -377, -190, -52], "600 K": [-592, -463, -269, -96], "900 K": [40, -393, -312, -127]}, "seebeck_coefficient_with_scattering_by_density_of_states_microvolt_per_K": {"300 K": [-518, -321, -139, -25], "600 K": [-228, -405, -218, -61], "900 K": [338, -10, -259, -95]}, "seebeck_coefficient_by_axis_microvolt_per_K": {"best conducting": {"300 K": [-584, -387, -198, -62], "600 K": [-557, -477, -284, -114], "900 K": [159, -349, -330, -147]}, "second": {"300 K": [-569, -372, -186, -44], "600 K": [-637, -454, -258, -76], "900 K": [-173, -462, -294, -101]}, "third": {"300 K": [-564, -367, -179, -41], "600 K": [-596, -447, -252, -78], "900 K": [-278, -406, -293, -109]}}, "conductivity_over_relaxation_time_1e18_per_ohm_m_s": {"300 K": [0.046, 0.46, 4.5, 35], "600 K": [0.043, 0.4, 3.9, 32], "900 K": [0.25, 0.4, 3.4, 29]}, "conductivity_over_relaxation_time_by_axis_1e18_per_ohm_m_s": {"best conducting": {"300 K": [0.057, 0.57, 5.7, 51], "600 K": [0.06, 0.54, 5.4, 49], "900 K": [0.5, 0.63, 5.0, 47]}, "second": {"300 K": [0.053, 0.52, 5.0, 37], "600 K": [0.045, 0.43, 4.2, 31], "900 K": [0.15, 0.38, 3.4, 26]}, "third": {"300 K": [0.028, 0.28, 2.6, 16], "600 K": [0.023, 0.22, 2.1, 15], "900 K": [0.09, 0.2, 1.7, 13]}}, "undoped_seebeck_coefficient_microvolt_per_K": {"300 K": 410, "600 K": 204, "900 K": 128}, "undoped_seebeck_coefficient_with_scattering_by_density_of_states_microvolt_per_K": {"300 K": 1009, "600 K": 516, "900 K": 348}, "undoped_seebeck_coefficient_by_axis_microvolt_per_K": {"best conducting": {"300 K": 712, "600 K": 360, "900 K": 231}, "second": {"300 K": -73, "600 K": -40, "900 K": -28}, "third": {"300 K": -440, "600 K": -328, "900 K": -287}}, "undoped_conductivity_over_relaxation_time_1e18_per_ohm_m_s": {"300 K": 1.5e-05, "600 K": 0.019, "900 K": 0.26}, "undoped_conductivity_over_relaxation_time_by_axis_1e18_per_ohm_m_s": {"best conducting": {"300 K": 3e-05, "600 K": 0.04, "900 K": 0.55}, "second": {"300 K": 8.3e-06, "600 K": 0.011, "900 K": 0.15}, "third": {"300 K": 5.8e-06, "600 K": 0.0068, "900 K": 0.083}}, "undoped_carriers_of_each_sign_per_cm3": {"300 K": 96000000000000.0, "600 K": 1.5e+17, "900 K": 2.4e+18}, "fermi_level_above_the_conduction_band_bottom_eV": {"300 K": [-0.11, -0.05, 0.02, 0.17], "600 K": [-0.27, -0.15, -0.03, 0.15], "900 K": [-0.38, -0.28, -0.1, 0.13]}, "conductivity_mass_in_electron_masses": {"300 K": [0.61, 0.61, 0.63, 0.81], "600 K": [0.71, 0.71, 0.73, 0.89], "900 K": [0.82, 0.82, 0.84, 0.99]}, "seebeck_mass_in_electron_masses": {"300 K": [1.9, 1.9, 1.9, 1.8], "600 K": [1.8, 1.8, 1.8, 1.7], "900 K": [1.8, 1.8, 1.7, 1.6]}, "highest_power_factor_over_relaxation_time_1e10_W_per_m_K2_s": {"300 K": 17, "600 K": 37, "900 K": 51}, "doping_at_that_power_factor_per_cm3": {"300 K": 2e+20, "600 K": 4e+20, "900 K": 5e+20}, "seebeck_coefficient_at_that_power_factor_microvolt_per_K": {"300 K": -146, "600 K": -165, "900 K": -174}, "gap_of_these_bands_eV": 0.64}, "structure": {"cell": {"a": 7.73, "b": 4.583, "c": 9.902, "beta": 106.8}, "sites": [["Ba", "2e", 0.1944, 0.25, 0.396], ["Ba", "2e", 0.2333, 0.25, 0.9665], ["Zn", "2e", 0.5196, 0.25, 0.7391], ["Sb", "2e", 0.6732, 0.25, 0.3034], ["P", "2e", 0.8245, 0.25, 0.8259]], "relaxed_in": "r²SCAN+rVV10", "starting_structure": "a calculated one from the Alexandria database"}, "ground_state": {"method": "r²SCAN+rVV10", "program": "dft", "energy_above_hull_meV_per_atom": 8, "magnetic_order": "none"}, "notes_on_the_results": {"notes": ["The undoped crystal's own electrons and holes change the coefficient by 10 μV/K or more up to 10¹⁸ per cm³ at 600 K and up to 10¹⁹ at 900 K, and the second set's often at heavier doping and lower temperature too. Those values, of which some even have their sign reversed, hang on the gap, and on giving electrons and holes the same relaxation time. r²SCAN usually makes a gap too narrow. HSE06 gives these bands a gap of 0.92 eV.", "The bands have a gap of 0.64 eV, against a gap of 0.66 eV without spin–orbit coupling.", "Within 0.3 eV of their bottom, the conduction bands have minima at a point near k = (0.29, 0.46, −0.19) (2 valleys), at Γ (one valley, 0.01 eV higher) and at a point near k = (0.29, 0.5, −0.25) (2 valleys, 0.01 eV higher). Here k is in the reciprocal axes of the conventional cell. Valleys with a barrier of under 15 meV between them count as one. Where two bands cross, the interpolation can make the crossing look like a valley.", "The sums count the calculated bands' states within 1.2 eV of the band edges, with BoltzTraP2's limit on the Fermi function's argument (fd._FD_XMAX) set to 60. For the second set, our script finds the mean squared velocity at each energy in bins of 0.005 meV, on up to eight randomly shifted k-meshes.", "BoltzTraP2 interpolated the bands from 776 k-points that symmetry leaves distinct, and misses further points near the edges by about 1 meV. The crystal's lattice planes lie up to 9.5 Å apart, so each k-point near a band edge was put on a line of 12 across the zone, at right angles to those planes. As a check, the sums were repeated with lines of half as many, and with a Fourier series that is smoother from one line to the next, each time with other random shifts. That changes the given tables of Seebeck coefficients and conductivities by 3% or less, with a coefficient's size taken as at least 86 μV/K and at most 500."]}, "run_times": {"this_property": ["r²SCAN single point, 2 runs (10 atoms): 10 s (32 k-points) and 22 s (120 k-points) on 4 vCPUs (AMD EPYC).", "r²SCAN single point with band energies (10 atoms, 72 k-points, bands at 119 k-points): 21 s on 16 vCPUs (AMD EPYC).", "r²SCAN single point with band energies, 2 runs (10 atoms, 72 k-points): 18 s (bands at 20 k-points) and 21 s (bands at 15 k-points) on 4 vCPUs (AMD EPYC).", "r²SCAN+SOC single point with band energies, 3 runs (10 atoms, 60 k-points): from 17 s (bands at 39 k-points) to 66 s (bands at 143 k-points) on 16 vCPUs, summing to 1.9 min.", "r²SCAN+SOC single point with band energies, 2 runs (10 atoms, 60 k-points, bands at 224 k-points): 97 s to 2.2 min each on 16 vCPUs (Intel Xeon).", "BoltzTraP2, band interpolation and Boltzmann transport, 3 runs (10 atoms, 9 bands): from 11 s (776 irreducible k-points) to 13 s (662 irreducible k-points) on 4 vCPUs (AMD EPYC), summing to 36 s.", "BoltzTraP2, band interpolation and search for valleys (10 atoms, 9 bands, 334 irreducible k-points): 4 s on 4 vCPUs (AMD EPYC).", "Together these used 1.8 vCPU-hours."]}}